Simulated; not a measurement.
{"formula": "Ca2YVO6", "space_group": "P2_1/c", "property": "relaxed structure and formation energy", "method": {"name": "r²SCAN", "program": "dft", "known_error": "On oxides and halides in our tests, it missed measured formation enthalpies by 0.07 eV per atom and volumes by 1% on average. Its competing phases and elements may have used any of our builds. Put on one zero, their energies agreed within 0.13 meV per atom in nine of ten, but about one magnetic run in fifty ended in another state."}, "notes": ["A learned potential took the relaxation's first steps, and DFT finished it. No distortion of lower symmetry was looked for, except any that an order of spins or orbitals brings, so the crystal may be unstable against one.", "The hull is built from a list of measured and predicted phases of these elements, in the same method. Most of those were relaxed by a learned potential and then loosely by DFT, which in a few left the potential's cell as it was.", "In our tests the cohesive energies of 22 transition metals missed by 0.4 eV per atom on average, and a compound carries its elements' errors in proportion.", "A label such as O1 counts that element's sites, in the structure's order.", "The formation energy is relative to fcc Ca, hcp Y (ferromagnetic in r²SCAN, unlike the real metal; the moments lower that metal by about 40 meV per Y atom), bcc V and O₂ molecules.", "Our list of phases has no other structure of this formula, so none was compared.", "In our tests on thirteen oxides of pentavalent V, the gap in r²SCAN was from 13% narrower than the measured one to 30% wider, and more often wider."], "values": {"formation_energy_eV_per_atom": -3.185, "energy_above_hull_meV_per_atom": 111, "cohesive_energy_eV_per_atom": 6.19, "band_gap_eV": 2.09, "gap_is_direct": false, "least_direct_gap_eV": 2.18, "density_g_per_cm3": 4.28, "volume_Å3_per_atom": 12.26, "magnetic_order": "none", "dimensions_of_bonding": 3, "is_polar": false, "nearest_neighbours_Å": {"V–O": 1.87, "Y–O": 2.22, "Ca–O": 2.33}, "neighbours": {"Ca": "8 O at 2.33 to 2.83 Å [1 more O at 3.26 Å]", "Y": "6 O (2 at 2.22, 2 at 2.23 and 2 at 2.24 Å) [YO₆ octahedron, angles 86 to 94°]", "V": "6 O (2 at 1.87, 2 at 1.89 and 2 at 1.90 Å) [VO₆ octahedron]", "O1": "1 V at 1.89 Å, 1 Y at 2.23 Å and 2 Ca at 2.33 and 2.40 Å", "O2": "1 V at 1.87 Å, 1 Y at 2.22 Å and 3 Ca (1 at 2.35, 1 at 2.62 and 1 at 2.79 Å)", "O3": "1 V at 1.90 Å, 1 Y at 2.24 Å and 3 Ca (1 at 2.37, 1 at 2.56 and 1 at 2.83 Å)"}, "shortest_distances_of_other_pairs_Å": {"Ca–Y": 3.2, "Ca–V": 3.21, "Ca–Ca": 3.83, "Y–V": 3.94}, "lowest_mixture_of_other_formulas": [{"formula": "Ca10V6O25", "space_group": "P-6", "share_of_atoms": 0.683, "formation_energy_eV_per_atom": -3.093, "structure_is_from": "the Materials Project"}, {"formula": "Y2O3", "space_group": "Ia-3", "share_of_atoms": 0.25, "formation_energy_eV_per_atom": -3.871, "structure_is_from": "the Materials Project"}, {"formula": "CaO", "space_group": "Fm-3m", "share_of_atoms": 0.067, "formation_energy_eV_per_atom": -3.219, "structure_is_from": "the Materials Project"}], "energy_above_that_mixture_meV_per_atom": 111}, "structure": {"cell": {"a": 5.474, "b": 5.692, "c": 9.544, "beta": 124.45}, "sites": [["Ca", "4e", 0.264, 0.0557, 0.7481], ["Y", "2a", 0, 0, 0], ["V", "2d", 0.5, 0, 0.5], ["O", "4e", 0.1702, 0.0392, 0.2732], ["O", "4e", 0.2727, 0.6815, 0.05], ["O", "4e", 0.3837, 0.2238, 0.0601]], "relaxed_in": "r²SCAN", "before_relaxation": {"source": "a guess, made by putting other elements into a known structure and scaling its cell", "space_group": "P2_1/c", "cell": {"a": 5.503, "b": 5.712, "c": 9.627, "beta": 124.46}, "sites": [["Ca", "4e", 0.2652, 0.0543, 0.7507], ["Y", "2a", 0, 0, 0], ["V", "2d", 0.5, 0, 0.5], ["O", "4e", 0.1513, 0.0461, 0.2658], ["O", "4e", 0.2695, 0.6838, 0.0593], ["O", "4e", 0.3858, 0.2104, 0.0629]]}}, "notes_on_the_results": {"notes": ["Through its 8 O, Ca shares faces with 1 Y and 1 V, edges with 4 Ca, 2 Y and 2 V, and corners with 6 Ca, 1 Y and 1 V. Through its 6 O, Y shares faces with 2 Ca, edges with 4 Ca, and corners with 2 Ca and 6 V. Through its 6 O, V shares faces with 2 Ca, edges with 4 Ca, and corners with 2 Ca and 6 Y.", "No moments survive from a start with parallel spins.", "The band gap is indirect, from the zone-boundary point k = (0.5, 0, 0) to Γ. The least direct gap lies at Γ. Here k is in the reciprocal axes of the conventional cell."]}, "run_times": {"relaxation_and_ground_state": ["The learned potential PET-OMat, first guess at the structure, which DFT may not use (20 atoms): 12 s on 4 vCPUs (Intel Xeon).", "r²SCAN single point (20 atoms, 36 k-points, spin-polarised): 32 s on 4 vCPUs (AMD EPYC).", "r²SCAN single point (20 atoms, 160 k-points): 10 s on 16 vCPUs (AMD EPYC).", "r²SCAN relaxation (20 atoms, 36 k-points, 5 steps): 10 s on 16 vCPUs (AMD EPYC).", "r²SCAN single point with band energies, 2 runs (20 atoms, 36 k-points): 13 s (bands at 65 k-points) and 16 s (bands at 91 k-points) on 16 vCPUs (AMD EPYC).", "r²SCAN single point with band energies (20 atoms, 36 k-points, bands at 10 k-points): 13 s on 4 vCPUs (AMD EPYC).", "Together these used 17 vCPU-minutes."]}}